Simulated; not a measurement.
{"material": "AlN with In on 8.33% of the cation sites and Gd on 8.33% of the cation sites, stress-free", "wanted": "its permittivity, stiffness and piezoelectric constants", "series": ["AlN with 4 X on cation sites and 4 Gd on cation sites, in a cell of 48 formula units, stress-free: the element X changes", "AlN with 4 In on cation sites and 4 X on cation sites, in a cell of 48 formula units, stress-free: the element X changes", "AlN with n In on cation sites and n Gd on cation sites, in a cell of 48 formula units, stress-free: the number n changes"], "method": "Plane-wave PAW DFT in our DFT code, at 0 K, in a neutral periodic cell of 48 formula units, Al40In4Gd4N48, with a smooth cutoff centred at 570 eV (510 in HSE06). Structures were searched with the learned potential PET-MAD, and relaxed on the forces of r²SCAN+rVV10. The cations are in one fixed quasi-random arrangement. The cell's a and c are relaxed, and it keeps its hexagonal shape. The 4f shell of Gd is held in the core. Values in r²SCAN, PBEsol, LDA and HSE06 are each relaxed again in that functional, on its own lattice. Gaps are between the last filled and the first empty level on four k-points that include Γ, after a search for lower electronic states. Optical permittivities and Born charges are by perturbation theory, on k-points that our DFT code refines. The ions' harmonic response, the stiffness and the Berry phases are by finite differences on the k-point (¼, ¼, ¼), and in HSE06 on those four points.", "definitions": "Permittivities are relative and at fixed strain, stiffnesses are at fixed field, and piezoelectric constants are the proper ones. All are those of one domain, with no part from moving walls, hopping defects or a change of phase. Axis 3 is c, from a cation to the anion that it bonds along c, and the tensors are averaged about it. d33f = e33/C33 and e31f = e31 − e33·C13/C33 are a clamped film's, kt² = e33²/(e33² + ε₀·ε33·C33), and the sound speed is the longitudinal one at open circuit. The effective polar frequency is that at which one vibration with all the Born charges' strength would give the ions' part of the permittivity. The shifts are means along axis 3, for a field or a strain along it, and linearity is tested only there. Coordinations are Hoppe's effective ones.", "known_errors": ["Mean errors of r²SCAN+rVV10 against measurements at room temperature, with marks that were set beforehand: undoped wurtzites' stiffness, 5% on 15 values (mark 10%); undoped wurtzites' piezoelectric constants, 17% on 6 values (mark 20%); undoped wurtzites' static permittivity, 8% on 5 values (mark 15%); AlScN's stiffness, 5% on 14 values (mark 10%) and 8% on 6 changes with doping (mark 50%); AlScN's piezoelectric constants e, 10% on 11 values (mark 20%) and 22% on 2 changes with doping (mark 50%); AlScN's piezoelectric constants d, 13% on 7 values (mark 30%); d33 in wurtzite alloys other than AlScN, 57% on 4 values (mark 30%), which misses; their gain in d33, 37% on 6 changes with doping (mark 50%); AlN alloys' coupling, 36% on 7 values (mark 30%) and 65% on 2 changes with doping (mark 50%), which misses; AlN alloys' sound speed, 6% on 5 values (mark 7%) and 20% on 3 changes with doping (mark 50%); AlN alloys' static permittivity, 19% on 8 values (mark 20%); wurtzites' optical permittivity, 12% on 11 values (mark 10%) and 37% on 5 changes with doping (mark 50%), which misses.", "For AlN and its alloys alone, the sizes were off by these amounts: static permittivity −35 to +15% (9 values); constants e −13 to +24% (14 values); constants d −22 to +28% (9 values); coupling −4 to +94% (7 values); stiffness −16 to +14% (19 values); optical permittivity −6 to −3% (3 values).", "Most alloys' measured values are films' or resonators', and laboratories differ by up to about half, so that error may not all be the method's. Strained films, GaN's piezoelectric constants and hosts other than AlN, GaN and ZnO weren't checked against measurements.", "Against denser k-meshes, in three alloys, the semilocal permittivities, stiffnesses and e33 moved by 0.2% at most, and the shears' e by under 2%.", "In 8 polar cells VASP, along our DFT code's patterns of shifts, differed on average by 12.6% in the ions' part of ε33, 1.2% in e33 and 0.3% in C33.", "In 12 nitride alloys, the standard deviation between two or three quasi-random arrangements was 0 to 8% in e33, 1 to 12% in d33f and 0 to 5% in ε33."], "phases": {"wurtzite": {"static_permittivity_33": {"r²SCAN+rVV10": 10.5, "r²SCAN": 10.54, "PBEsol": 11.19, "LDA": 10.9, "HSE06": 10.42}, "static_permittivity_11": {"r²SCAN+rVV10": 8.91, "r²SCAN": 8.94, "PBEsol": 9.45, "LDA": 9.24, "HSE06": 8.79}, "optical_permittivity_33": {"r²SCAN+rVV10": 4.88, "r²SCAN": 4.87, "PBEsol": 5.34, "LDA": 5.23, "HSE06": 4.73}, "optical_permittivity_11": {"r²SCAN+rVV10": 4.74, "r²SCAN": 4.72, "PBEsol": 5.16, "LDA": 5.07, "HSE06": 4.59}, "e33_C_per_m2": {"r²SCAN+rVV10": 1.48, "r²SCAN": 1.43, "PBEsol": 1.54, "LDA": 1.6, "HSE06": 1.49}, "e31_C_per_m2": {"r²SCAN+rVV10": -0.6, "r²SCAN": -0.58, "PBEsol": -0.63, "LDA": -0.65, "HSE06": -0.6}, "e15_C_per_m2": {"r²SCAN+rVV10": -0.38, "r²SCAN": -0.36, "PBEsol": -0.39, "LDA": -0.41, "HSE06": -0.37}, "d33_pm_per_V": {"r²SCAN+rVV10": 6.4, "r²SCAN": 6.1, "PBEsol": 7.3, "LDA": 7.3, "HSE06": 6.4}, "d31_pm_per_V": {"r²SCAN+rVV10": -2.8, "r²SCAN": -2.6, "PBEsol": -3.2, "LDA": -3.2, "HSE06": -2.8}, "d15_pm_per_V": {"r²SCAN+rVV10": -4.0, "r²SCAN": -3.7, "PBEsol": -4.4, "LDA": -4.5, "HSE06": -3.8}, "d33f_pm_per_V": {"r²SCAN+rVV10": 4.5, "r²SCAN": 4.36, "PBEsol": 5.04, "LDA": 4.99, "HSE06": 4.55}, "e31f_C_per_m2": {"r²SCAN+rVV10": -1.1, "r²SCAN": -1.05, "PBEsol": -1.18, "LDA": -1.23, "HSE06": -1.11}, "thickness_coupling_kt2_percent": {"r²SCAN+rVV10": 6.7, "r²SCAN": 6.3, "PBEsol": 7.3, "LDA": 7.6, "HSE06": 6.8}, "C33_GPa": {"r²SCAN+rVV10": 329, "r²SCAN": 328, "PBEsol": 305, "LDA": 320, "HSE06": 326}, "C11_GPa": {"r²SCAN+rVV10": 337, "r²SCAN": 336, "PBEsol": 316, "LDA": 331, "HSE06": 337}, "C12_GPa": {"r²SCAN+rVV10": 137, "r²SCAN": 134, "PBEsol": 132, "LDA": 140, "HSE06": 136}, "C13_GPa": {"r²SCAN+rVV10": 111, "r²SCAN": 108, "PBEsol": 109, "LDA": 115, "HSE06": 111}, "C44_GPa": {"r²SCAN+rVV10": 96, "r²SCAN": 97, "PBEsol": 88, "LDA": 92, "HSE06": 98}, "sound_speed_along_c_km_per_s": {"r²SCAN+rVV10": 9.01, "r²SCAN": 8.99, "PBEsol": 8.73, "LDA": 8.85, "HSE06": 8.99}, "gap_eV": {"r²SCAN+rVV10": 3.38, "r²SCAN": 3.39, "PBEsol": 2.78, "LDA": 2.97, "HSE06": 4.18}, "lattice_constants_A": {"r²SCAN+rVV10": [3.199, 5.105], "r²SCAN": [3.204, 5.114], "PBEsol": [3.206, 5.111], "LDA": [3.18, 5.07], "HSE06": [3.201, 5.101]}, "what_explains_them_in_r²SCAN+rVV10": {"c_over_a": 1.596, "mean_u": 0.3828, "least_and_most_buckling_of_a_column_A": [0.3, 0.7], "volume_per_cation_site_A3": 22.63, "density_g_per_cm3": 4.342, "by_element": {"Al": {"coordination": 4.0, "bond_A": 1.905, "bader_charge_e": 2.49, "born_charge_11_33_e": [2.58, 2.7], "shift_against_N_pm_per_MV_per_cm": 0.23, "shift_against_N_pm_per_percent_of_strain": 0.81}, "In": {"coordination": 4.0, "bond_A": 2.128, "bader_charge_e": 1.55, "born_charge_11_33_e": [2.69, 2.92], "shift_against_N_pm_per_MV_per_cm": 0.33, "shift_against_N_pm_per_percent_of_strain": 1.82}, "Gd": {"coordination": 4.0, "bond_A": 2.22, "bader_charge_e": 1.85, "born_charge_11_33_e": [3.16, 3.36], "shift_against_N_pm_per_MV_per_cm": 0.34, "shift_against_N_pm_per_percent_of_strain": 2.14}, "N": {"coordination": 3.7, "bond_A": 1.921, "bader_charge_e": -2.36, "born_charge_11_33_e": [-2.64, -2.77]}}, "largest_shear_stress_that_the_held_shape_leaves_GPa": 0.3, "effective_polar_frequency_11_33_per_cm": [610, 553], "ions'_part_of_the_permittivity_33": {"linear": 5.62, "between fields of ±1 MV/cm": 5.61}, "with_the_ions_clamped": {"e33_C_per_m2": -0.53, "C33_GPa": 427}, "ions'_part_of_e33_C_per_m2": {"linear": 2.01, "between strains of ±0.5%": 2.01}}}}, "changes": {"from": "AlN, stress-free", "the wurtzite phase's static permittivity along c": {"r²SCAN+rVV10": 1.35, "r²SCAN": 1.37, "PBEsol": 1.4, "LDA": 1.37, "HSE06": 1.27, "methods_agree_on_the_sign": "yes"}, "the wurtzite phase's e33, in C/m²": {"r²SCAN+rVV10": -0.03, "r²SCAN": -0.03, "PBEsol": -0.05, "LDA": -0.04, "HSE06": -0.04, "methods_agree_on_the_sign": "yes"}, "the wurtzite phase's d33 with its plane clamped, in pm/V": {"r²SCAN+rVV10": 0.58, "r²SCAN": 0.55, "PBEsol": 0.56, "LDA": 0.56, "HSE06": 0.53, "methods_agree_on_the_sign": "yes"}, "the wurtzite phase's thickness coupling kt², in %": {"r²SCAN+rVV10": -0.1, "r²SCAN": -0.1, "PBEsol": -0.3, "LDA": -0.3, "HSE06": -0.3, "methods_agree_on_the_sign": "too close to tell"}, "the wurtzite phase's C33, in GPa": {"r²SCAN+rVV10": -55, "r²SCAN": -56, "PBEsol": -49, "LDA": -51, "HSE06": -55, "methods_agree_on_the_sign": "yes"}}, "r²SCAN+rVV10_structure_of_the_wurtzite_phase": {"cell_A": [[9.598, 0.0, 0.0], [0.0, 11.083, 0.0], [0.0, 0.0, 10.21]], "fractional_positions": {"Al": "0.0016 0.0010 0.9992; 0.1630 0.2464 0.9986; 0.9975 0.1608 0.2479; 0.1632 0.4075 0.2435; 0.9938 0.0004 0.5000; 0.1555 0.2487 0.4970; 0.9987 0.1653 0.7493; 0.1590 0.4097 0.7566; 0.0081 0.5049 0.9946; 0.1579 0.7564 0.0001; 0.0045 0.6767 0.2472; 0.1598 0.9263 0.2462; 0.9955 0.4999 0.5085; 0.1577 0.7586 0.5018; 0.9973 0.6685 0.7504; 0.1594 0.9220 0.7534; 0.3290 0.0011 0.0000; 0.5001 0.2474 0.0037; 0.3296 0.1715 0.2450; 0.5075 0.3989 0.2453; 0.5083 0.2440 0.4940; 0.3298 0.1636 0.7519; 0.3305 0.4876 0.0084; 0.4988 0.7551 0.9941; 0.4996 0.9282 0.2521; 0.5053 0.7570 0.5129; 0.5004 0.9222 0.7510; 0.8344 0.2481 0.9936; 0.6707 0.1597 0.2538; 0.6740 0.9978 0.5002; 0.8335 0.2482 0.5084; 0.6684 0.1632 0.7459; 0.8388 0.4166 0.7528; 0.6654 0.4989 0.9949; 0.8417 0.7514 0.9946; 0.8413 0.9195 0.2526; 0.6747 0.4984 0.5141; 0.8354 0.7493 0.5089; 0.6733 0.6716 0.7525; 0.8377 0.9168 0.7469", "In": "0.3304 0.0037 0.4967; 0.5025 0.4056 0.7529; 0.3271 0.6717 0.7557; 0.6687 0.0000 0.0007", "Gd": "0.3267 0.6691 0.2351; 0.3323 0.4928 0.4877; 0.8446 0.4133 0.2494; 0.6670 0.6746 0.2502", "N": "0.9983 0.0037 0.1867; 0.1580 0.2446 0.1857; 0.9937 0.1633 0.4391; 0.1321 0.4048 0.4271; 0.9982 0.0036 0.6875; 0.1637 0.2471 0.6886; 0.9998 0.1647 0.9362; 0.1651 0.4106 0.9426; 0.0313 0.5199 0.1773; 0.1456 0.7724 0.1814; 0.9979 0.6647 0.4400; 0.1463 0.9160 0.4317; 0.0028 0.5015 0.6966; 0.1460 0.7634 0.6879; 0.0027 0.6672 0.9346; 0.1651 0.9197 0.9403; 0.3299 0.0063 0.1933; 0.5051 0.2356 0.1901; 0.3302 0.1893 0.4312; 0.5341 0.4032 0.4333; 0.3286 0.9987 0.7052; 0.4985 0.2265 0.6794; 0.3324 0.1678 0.9418; 0.4980 0.4129 0.9579; 0.3367 0.4657 0.1974; 0.4989 0.7815 0.1717; 0.3330 0.6938 0.4594; 0.5170 0.9135 0.4381; 0.3153 0.4897 0.7018; 0.5146 0.7602 0.6976; 0.3283 0.6617 0.9721; 0.4834 0.9147 0.9329; 0.6717 0.9975 0.2090; 0.8324 0.2259 0.1786; 0.6737 0.1620 0.4425; 0.8343 0.4149 0.4701; 0.6707 0.9985 0.6913; 0.8338 0.2492 0.6955; 0.6648 0.1820 0.9301; 0.8389 0.4180 0.9457; 0.6503 0.4899 0.1751; 0.8546 0.7637 0.1791; 0.6671 0.6649 0.4708; 0.8351 0.9119 0.4428; 0.6810 0.5070 0.7001; 0.8366 0.7520 0.6943; 0.6685 0.6693 0.9439; 0.8505 0.9113 0.9313"}}, "run_times": ["one phase's search with PET-MAD, and its r²SCAN+rVV10 relaxations in our DFT code, 2 runs (96 atoms): 106 to 252 s each on 8 vCPUs (AMD EPYC, Intel Xeon).", "r²SCAN+rVV10 relaxations and responses to fields and strains, for 1 phase, in our DFT code (96 atoms): 833 s on 16 vCPUs (AMD EPYC).", "the phases relaxed again in r²SCAN, in our DFT code, with steps from PET-MAD (96 atoms): 31 s on 8 vCPUs (AMD EPYC).", "r²SCAN relaxations and responses to fields and strains, for 1 phase, in our DFT code (96 atoms): 621 s on 16 vCPUs (AMD EPYC 9755).", "the phases relaxed again in PBEsol, in our DFT code, with steps from PET-MAD (96 atoms): 48 s on 8 vCPUs (AMD EPYC).", "PBEsol relaxations and responses to fields and strains, for 1 phase, in our DFT code (96 atoms): 37 s on one H100.", "the phases relaxed again in LDA, in our DFT code, with steps from PET-MAD (96 atoms): 96 s on 8 vCPUs (Intel Xeon).", "LDA relaxations and responses to fields and strains, for 1 phase, in our DFT code (96 atoms): 30 s on one H100.", "HSE06 relaxations and responses to fields and strains, for 1 phase, in our DFT code (96 atoms): 137 s on one H100."]}